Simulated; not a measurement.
{"formula": "Gd3Al4CmO12", "space_group": "Pm", "property": "Mössbauer parameters", "of": {"nucleus": "155Gd"}, "method": {"name": "r²SCAN", "program": "dft", "known_error": "In our tests its isomer shifts missed 17 measured ones by 0.02 mm/s on average, of a range of 0.7."}, "notes": ["The parameters are for atoms at rest. Velocities are for the γ ray of 86.5 keV. The coupling is eQVzz, for the ground level's tabulated quadrupole moment Q of +1270 mb (Stone, IAEA, INDC(NDS)-0833, 2021). A site's number counts its element's sites in the structure's order.", "The isomer shift is against a source in SmPd₃, from the density at the nucleus by a straight line that is fitted to the measured shifts of 17 sites. Thirteen of those sites are in closely related silicides, and none is in an oxide. In our tests on three metals, Vzz was 0.4 to 1.6 times the measured one.", "Spin–orbit coupling is left out, which can move the gradients at and beside Gd and Cm. In our tests it moved some heavy elements' by next to nothing, and Bi's in Bi₂Se₃ by over half.", "The gradients are those of the magnetic state, whose order, uneven filling of the orbitals or slight distortion can give a site a gradient or an asymmetry that the structure's symmetry forbids.", "The remaining notes are on the crystal's structure and ground state.", "Nearly all the compounds of Cm from which the hull is built are copies of like elements' compounds, so a missing competing phase is likelier than usual.", "The gap in r²SCAN is typically 20 to 30% too narrow, by our tests.", "With spin–orbit coupling a gap in r²SCAN is usually too narrow, so it needn't be nearer the real one than the gap without.", "r²SCAN can choose the wrong magnetic order, or give one to a crystal that really has none."], "values": {"sites": {"Gd1": {"isomer_shift_mm_per_s": 0.57, "quadrupole_coupling_mm_per_s": -5.6, "Vzz_1e21_V_per_m2": -12.7, "asymmetry": 0.31, "Vzz_axis": "at 43° to its shortest bond (to O)"}, "Gd2": {"isomer_shift_mm_per_s": 0.57, "quadrupole_coupling_mm_per_s": -5.87, "Vzz_1e21_V_per_m2": -13.3, "asymmetry": 0.35, "Vzz_axis": "at 43° to its shortest bond (to O)"}, "Gd3": {"isomer_shift_mm_per_s": 0.57, "quadrupole_coupling_mm_per_s": -5.99, "Vzz_1e21_V_per_m2": -13.6, "asymmetry": 0.39, "Vzz_axis": "at 45° to its shortest bond (to O)"}}, "mean_isomer_shift_mm_per_s": 0.57}, "structure": {"cell": {"a": 5.266, "b": 7.464, "c": 5.308, "beta": 90.09}, "sites": [["Gd", "1a", 0, 0, 0], ["Gd", "1a", 0.484, 0, 0.4984], ["Gd", "1b", 0.5, 0.5, 0.4248], ["Al", "2c", 0.4914, 0.2487, 0.9618], ["Al", "2c", 0.9912, 0.2488, 0.4625], ["Cm", "1b", 0.9829, 0.5, 0.9295], ["O", "1a", 0.5655, 0, 0.9457], ["O", "1a", 0.9184, 0, 0.4489], ["O", "1b", 0.0647, 0.5, 0.4712], ["O", "1b", 0.4246, 0.5, 0.9778], ["O", "2c", 0.2092, 0.21, 0.7446], ["O", "2c", 0.2729, 0.2101, 0.2441], ["O", "2c", 0.7074, 0.2882, 0.6775], ["O", "2c", 0.7714, 0.285, 0.1815]], "relaxed_in": "r²SCAN", "starting_structure": "a guess, made by putting other elements into another crystal's structure, with its cell estimated from like compounds, by learned potentials and a fit to DFT's volumes"}, "ground_state": {"method": "r²SCAN", "program": "dft", "energy_above_hull_meV_per_atom": 2, "magnetic_order": "ferrimagnetic"}, "notes_on_the_results": {"notes": ["No hyperfine field is given, since in our tests at Eu and Gd its contact part was 3 to 8 times the whole measured field."]}, "run_times": {"this_property": ["r²SCAN single point with electric field gradients (20 atoms, 200 k-points, spin-polarised): 57 s on 16 vCPUs (Intel Xeon)."]}}